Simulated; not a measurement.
{"formula": "AgGeSiP3", "space_group": "Cm", "property": "point defect", "of": {"defect": "P on Ge's site"}, "method": {"name": "HSE06 supercell at one k-point, with the atoms held where r²SCAN left them after a search in PBEsol, and corrected for its size", "program": "VASP 6.6.1, with our DFT code for the band gap and the permittivities, our DFT code for the step to the valence-band top, and pydefect 0.10.1 for the correction", "known_error": "This sort of defect wasn't checked systematically, but donors' levels deeper than 0.1 eV were 0.3 eV from measured ones on average, and anion vacancies' 0.5 eV; those tests had no host whose gap r²SCAN closes. Any check of this hybrid's levels against measurement, here or in the notes, used r²SCAN's step from the supercell's highest filled level to the valence-band top. None was repeated with the hybrid's own step, which is used here. That step is calculated in our DFT code, and is taken to be the same in VASP. At its one k-point the perfect supercell has relaxed to a structure that differs by 0.06 Å (root mean square) from the crystal's own cell. The band edges are that cell's, and the supercell's may differ, so the levels' places in the gap are less sure."}, "notes": ["Charges from +1 to −3 were calculated, in a supercell of 54 atoms whose images lie 11.3 Å apart. There, at one mean-value k-point, away from Γ, VASP relaxed 21 defect structures with PBEsol, and then, with r²SCAN, the best at each charge that the defect held. A relaxation stops, often at its first step in the second functional, once it is predicted to gain under 4 meV more in the first or 8 meV in the second, and that gain is counted. One that runs out of steps may have up to 50 meV left. The size correction (after Kumagai and Oba) uses a static permittivity of 12.0 to 12.7 by axis, from our DFT code's perturbation theory with r²SCAN. That functional gives this crystal next to no gap, so the permittivity is a rough one, from a coarse k-mesh that avoids the points of high symmetry, and with the response to a field in HSE06.", "Only the nearest neighbours are listed, so longer bonds may be left out."], "caution": "The crystal's structure or ground state is in some doubt; see the notes after the results.", "structure": {"cell": {"a": 12.743, "b": 3.753, "c": 5.608, "beta": 115.89}, "sites": [["Ag", "2a", 0, 0, 0], ["Ge", "2a", 0.3336, 0, 0.3368], ["Si", "2a", 0.6635, 0, 0.665], ["P", "2a", 0.1735, 0, 0.9139], ["P", "2a", 0.5033, 0, 0.2928], ["P", "2a", 0.8218, 0, 0.5803]], "relaxed_in": "r²SCAN", "starting_structure": "a calculated one from the Open Quantum Materials Database"}, "values": {"host_band_gap_eV": 0.31, "stable_charges": [0, -1], "transition_levels": [{"charges": "0/-1", "above_valence_band_eV": 0.06, "below_conduction_band_eV": 0.26}]}, "ground_state": {"method": "r²SCAN", "program": "our DFT code", "energy_above_hull_meV_per_atom": 22, "magnetic_order": "none"}, "notes_on_the_results": {"notes": ["VASP then ran HSE06 on four of the defect's structures and on the perfect cell, with the atoms held. Those are the states that were stable in r²SCAN or might become so, and the hybrid hasn't tested any other charge. The valence-band top is the perfect cell's highest level, moved by HSE06's own step from its k-point to the true top, and the gap of 0.3 eV is HSE06's by our DFT code. The step from the perfect cell's highest filled level to the valence-band top is 0.51 eV, by two HSE06 runs in our DFT code on r²SCAN's structures: the perfect supercell at its one k-point, and the crystal's own cell on a k-mesh. Having only one k-point shifts that level, usually downwards through the exact exchange, and counting the step from it cancels that error.", "As the Fermi level rises through the gap, the defect's charge goes from 0 to −1. (0/−1) lies 0.06 eV above the valence-band top and 0.26 eV below the conduction-band bottom. No positive state was found to be stable in the gap (though the crossing (+1/0) lies only 0.05 eV inside the valence band).", "Counting from the valence-band top, the study from r²SCAN's energies, in the same gap, has (0/−1) at 0.12 eV.", "At a charge of 0, with one unpaired electron and 57% of the atoms' spin on two P, it has 4 P at 2.18 to 2.53 Å, where Ge had 4 P at 2.28 to 2.36 Å. At a charge of −1, it has 4 P at 2.22 to 2.58 Å, where Ge had 4 P at 2.28 to 2.36 Å, and lies 0.4 Å off the site.", "The remaining notes are on the crystal's structure and ground state.", "The ground state's bands, in r²SCAN, touch or overlap only slightly, and that functional can close a real gap."]}, "run_times": {"this_property": ["Our DFT code, r²SCAN single point (6 atoms, 72 k-points): 7 s on 4 vCPUs (Intel Xeon Platinum 8375C).", "Our DFT code, HSE06 single point with band energies, 2 runs (6 atoms, 135 k-points): 49 s (bands at 5 k-points) and 71 s (bands at 4 k-points) on 16 vCPUs (AMD EPYC).", "Our DFT code, r²SCAN single point with band energies (6 atoms, 144 k-points, bands at 4 k-points): 8 s on 4 vCPUs (Intel Xeon 6975P-C).", "Our DFT code, r²SCAN DFPT permittivity and Born charges with their ground state (6 atoms, 72 k-points): 14 s on one H100 GPU.", "Our DFT code, HSE06 DFPT permittivity and Born charges with their ground state (6 atoms, 72 k-points): 8.4 min on 16 vCPUs (Intel Xeon 6975P-C).", "Our DFT code, r²SCAN DFPT Γ-point phonons with their ground state (6 atoms, 72 k-points): 19 min on 4 vCPUs (Intel Xeon Platinum 8259CL).", "pydefect, finite-size charge corrections, 25 runs: 2 to 3 s each on 4 vCPUs (AMD EPYC), summing to 58 s.", "Our DFT code, HSE06 single point of the perfect supercell for the step to the valence-band top (54 atoms, 1 k-point): 27 s on 16 vCPUs (Intel Xeon).", "Our DFT code, HSE06 single point with band edges for the step to the valence-band top (6 atoms, 175 k-points): 27 s on 16 vCPUs (Intel Xeon).", "Its runs, timed or not, include those on the perfect crystal, and the semilocal search for the defect's structures."]}}